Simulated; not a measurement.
{"formula": "RbCuO2", "space_group": "Cmcm", "property": "refractive index and optical absorption", "method": {"name": "r²SCAN by independent particles, moved to HSE06's gap, without excitons, local fields, phonons or spin–orbit coupling", "program": "dft"}, "notes": ["The onsets share the error of HSE06's gap. In our one test on a compound with trivalent Cu, Ag or Au, the mixed-valent AgO, HSE06's gap was a few tenths of an eV narrower than the measured one, though it often overstates other metals' gaps between d levels.", "Coordinates of k are in the reciprocal axes of the conventional cell.", "The remaining notes are on the crystal's structure and ground state.", "In our tests on oxides and fluorides of Cu or Ag that is beyond divalent, the gap in r²SCAN was typically 45 to 65% narrower than HSE06's, which may itself be too wide."], "caution": "Some of these results are doubtful; see the notes after them.", "values": {"refractive_index_at_long_wavelengths": 1.84, "electronic_permittivity": 3.4, "refractive_index_at_589_nm": 1.92, "refractive_index_at_589_nm_by_polarisation": {"along a": 1.55, "along b": 1.94, "along c": 2.22}, "birefringence_at_long_wavelengths": 0.553, "birefringence_at_589_nm": 0.669, "abbe_number": 14, "onset_of_direct_absorption_at_1_per_μm_eV": 3.5, "onset_above_band_gap_eV": 0.48, "onset_of_direct_absorption_at_10_per_μm_eV": 4.33, "direct_absorption_at_589_nm_per_μm": 0, "efficiency_of_an_ideal_solar_cell_0.5_μm_thick_by_direct_absorption_percent": 0.9}, "structure": {"cell": {"a": 4.84, "b": 11.878, "c": 5.407}, "sites": [["Rb", "4c", 0, 0.1915, 0.25], ["Cu", "4c", 0, 0.498, 0.25], ["O", "8f", 0, 0.3976, -0.0038]], "relaxed_in": "r²SCAN", "starting_structure": "a measured one from the Crystallography Open Database"}, "ground_state": {"method": "r²SCAN", "program": "dft", "energy_above_hull_meV_per_atom": 0, "magnetic_order": "none"}, "notes_on_the_results": {"notes": ["The shift to HSE06's gap, of 1.68 eV, is probably set by d or f levels. It would then be false for the other transitions, and this spectrum far from the real one.", "Every transition is moved up by 1.68 eV, which makes the least direct gap 3.42 eV, as in HSE06. The band gap in HSE06 is 3.02 eV, and without phonons nothing is absorbed between the two.", "The transition across r²SCAN's least direct gap, at a point near k = (0, 0.91, 0.36), is forbidden or nearly so: its Kane energy 2|p|²/m is under 0.01 eV. The first transition at that point whose mean Kane energy is 1 eV or more lies 1.01 eV higher.", "Some polarisation reaches 1 per μm at 3.47 eV, and at 3.56 eV all of them do, a spread of 0.09 eV. By axis, it is first reached at 3.47 eV along a, 3.47 eV along b and 3.56 eV along c.", "Up to 10 eV, the mean ε₂, smoothed, has peaks of 9.5 at 4.6 eV, 2.6 at 6.8 eV and 3.1 at 8.1 eV.", "Sunlight (AM1.5G) offers 1.7 mA/cm² above the band gap of 3.02 eV, of which a film 500 nm thick on a mirror, with no reflection at its front, absorbs 0.4 by direct transitions. With only the radiative loss of a perfect absorber with that gap, a film's efficiency would be 0.9%. With so indirect a gap a real film also absorbs with a phonon's help, as silicon does, and could be far more efficient.", "If this gap lies between the filled and the empty d levels of Cu, HSE06 may overstate it, since in pyrite it sets such levels over 1 eV farther apart than GW does (Zhang and Jiang, 2021, Front. Chem. 9, 747972). The onsets would then be too high, and the index too low.", "In hindsight, the test on AgO probably shows no error of HSE06's."], "on_the_method": {"known_error": "In our test on pyrite, in which so large a shift was set by d levels, this method put the edge of absorption over 1 eV too high."}}, "run_times": {"this_property": ["HSE06 single point with band energies (8 atoms, 135 k-points, bands at 8 k-points): 26 s on 16 vCPUs (AMD EPYC).", "r²SCAN single point with independent-particle optics, 2 runs (8 atoms, 120 k-points): 8 s (1 k-point for the optics, 14 empty bands) and 84 s (31 empty bands) on 4 vCPUs (AMD EPYC).", "Together these used 13 vCPU-minutes."]}}